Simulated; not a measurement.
{"fragment": "N2", "formula": "N2", "face": "Ru(10-11)", "about": "Part of a network of reactions for the thermal atomic layer deposition of Ru on itself. The slab was cut from the crystal at rev-vdW-DF2's lattice (a = 2.711, c = 4.276 Å), and is 6.5 Å thick, with its lowest 50% of atoms held. In rev-vdW-DF2 its surface energy is 10% above that of the lowest face that was tried, (0001). In rev-vdW-DF2's tests of this slab with Cl, CO and an adatom, a finer k-mesh than the energies' moved an energy of adsorption by up to 0.02 eV (1.0%), a wider cell (where the site was the same) by 0.008 eV (0.4%), and more held layers by 0.09 eV (4.8%), where the percentages are of those energies' mean size.", "method": "Plane-wave PAW DFT. rev-vdW-DF2 made the structures and vibrations, from starts that learned potentials proposed, and r²SCAN+rVV10, optB88-vdW and RPBE are single points on those structures. optB88-vdW is close kin to rev-vdW-DF2, so their agreement shows little, and RPBE has no dispersion, so it binds large fragments too weakly. A star marks what is adsorbed. Each fragment is alone in its cell on a clean face, where a film that grows is crowded and rough. Energies are electronic, with no zero-point energy unless they say so. The slab is Ru56, with its lowest 28 atoms held, in a cell of 0.93 nm² by 22.5 Å, with a dipole correction. Its k-mesh is 2×2 shifted for structures and 3×3 for energies, which are extrapolated from a Gaussian smearing of 0.2 eV. Each energy had a search for lower electronic states. rev-vdW-DF2's also tested for a magnet, and the other methods have spin only where it found one. Free molecules and solids were relaxed in rev-vdW-DF2 too, in cells and meshes of their own, and each method has one cutoff for them and the slab. Atoms count as bonded within 1.22 times the sum of their covalent radii plus 0.1 Å, and hollows of different stacking aren't told apart. Wavenumbers are with the slab held still, so by the reduced mass the stretch of a bond to one of its atoms is too low, by up to about half where that atom is much the lighter.", "search": "The learned potential PET-MAD relaxed 40 starts, which were made by docking it at random sites. It then tried 16 changes to the lowest. Another learned potential relaxed 48 more starts. DFT relaxed 5 of the proposed structures.", "known_errors": ["Against 9 binding energies of H, O and small molecules on Ru, Rh and Ir, derived from measurements, the mean absolute error was 0.33 eV (29% of the mean size) in rev-vdW-DF2, 0.49 (43%) in r²SCAN+rVV10, 0.33 (29%) in optB88-vdW and 0.29 (25%) in RPBE. In rev-vdW-DF2, all of them were too strong. RPBE's error is mostly that of NH₃ and two alkanes, which it binds too weakly or not at all. In rev-vdW-DF2, 7 differences between them of over 0.2 eV (0.61 on average) were 25% off, and 100% had the right sign. So rev-vdW-DF2 missed our pass mark (0.2 eV and 25%, with differences under 50% off and 85% right in sign). Trends between faces are barely tested. No measured case had a halogen, a precursor or a large ligand, or was on Mo or a compound.", "A random 75 early fragments were searched again, about three times as hard and from another seed. In rev-vdW-DF2 that found a state over 0.1 eV lower (3% of a mean formation energy) in 6 of them, by at most 0.8 eV. The larger ones among them had had about 50 to 65 starts on PET-MAD, where later ones have 112."], "adsorption_energy_eV": {"reaction": "N2(g) → N2*", "rev-vdW-DF2": -0.94, "r²SCAN+rVV10": -1.06, "optB88-vdW": -0.83, "RPBE": -0.08, "range": "0.98 eV, 135% of their mean size (0.23 eV without RPBE)", "signs": "agree"}, "formation_energy_eV": {"reaction": "2 NH3(g) → N2* + 3 H2(g)", "rev-vdW-DF2": 0.75, "r²SCAN+rVV10": 0.93, "optB88-vdW": 0.72, "RPBE": 1.52, "range": "0.80 eV, 82% of their mean size (0.21 eV without RPBE)", "signs": "agree"}, "desorption": {"about": "Whole, by detailed balance with an ideal gas, assuming that every collision sticks with no barrier, on 15 sites a nm². It may react sooner. The adsorbate's atoms vibrate harmonically on a rigid slab, with imaginary modes and those under 50 cm⁻¹ raised to that, which understates the entropy of what is loosely bound.", "°C": [200, 300, 400], "rev-vdW-DF2_zero_point_change_on_adsorbing_eV": 0.04, "free_energy_of_adsorption_at_10_Pa_eV": {"rev-vdW-DF2": [0.26, 0.5, 0.75], "r²SCAN+rVV10": [0.13, 0.38, 0.62], "optB88-vdW": [0.37, 0.61, 0.86]}, "log10_rate_constant_per_s": {"rev-vdW-DF2": [6.9, 8.6, 9.7], "r²SCAN+rVV10": [5.6, 7.5, 8.8], "optB88-vdW": [8.1, 9.5, 10.5], "range": [2.5, 2.0, 1.7]}, "unbound_at_this_structure_or_too_weakly_bound_for_a_rate_in": ["RPBE"]}, "in_rev-vdW-DF2": {"bonded": "N to 2 Ru (×2)", "bonds_to_the_slab_Å": {"N1–Ru(s)": [2.01, 2.03], "N2–Ru(s)": [2.01, 2.03]}, "own_bonds_Å": {"N1–N2": 1.28}, "bader_charge_e": -0.92, "bader_charges_e": {"N1": -0.46, "N2": -0.46}, "work_function_eV": {"clean": 5.2, "with_it": 5.32}, "d_band_centre_of_the_bonded_atoms_when_clean_eV": -1.38, "largest_move_of_a_slab_atom_Å": 0.11, "wavenumbers_cm-1": "229 353 397 426 457 1144", "poses_and_their_eV_above_it_on_the_structures_mesh": [["N to 2 Ru (×2)", 0.0], ["N to 1 Ru", 0.15], ["N to 1 Ru", 0.25]], "structure_Å": "N1 0.00 0.00 1.23; N2 -0.01 -1.28 1.22; Ru(s) 1.25 0.72 -0.20; Ru(s) -1.45 0.79 0.07; Ru(s) 1.25 -2.00 -0.20; Ru(s) -1.45 -2.08 0.07"}, "run_times": ["a search for a fragment's poses with the learned potential PET-MAD (58 atoms): 84 s on 16 vCPUs (AMD EPYC).", "relaxations with a learned potential, and not DFT (58 atoms): 8 s on one shared H100.", "rev-vdW-DF2 relaxation of a slab, 6 runs (56 to 58 atoms): 27 to 119 s each on 16 vCPUs (AMD EPYC, Intel Xeon).", "rev-vdW-DF2 single point on a slab, with a search for lower electronic states, 3 runs (56 to 58 atoms): 19 to 679 s each on 16 vCPUs (AMD EPYC, Intel Xeon).", "r²SCAN+rVV10 single point on a slab, with a search for lower electronic states, 2 runs (56 to 58 atoms): 100 to 134 s each on 16 vCPUs (AMD EPYC).", "optB88-vdW single point on a slab, with a search for lower electronic states, 2 runs (56 to 58 atoms): 28 to 45 s each on 16 vCPUs (AMD EPYC).", "RPBE single point on a slab, with a search for lower electronic states, 2 runs (56 to 58 atoms): 31 to 65 s each on 16 vCPUs (AMD EPYC, Intel Xeon).", "rev-vdW-DF2 force constants of an adsorbate by finite differences in the DFT code (58 atoms): 211 s on 16 vCPUs (AMD EPYC)."]}